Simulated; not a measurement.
{"formula": "NbV2Ga2", "space_group": "P4/mbm", "property": "magnetic ground state among collinear orders", "method": {"name": "r²SCAN", "program": "dft", "known_error": "On metals of V to Ni other than oxides and halides in our tests, it told rightly whether a magnet has a net moment or is an antiferromagnet in 82 of 96, made strong magnets' net moments 14% too large on average, and gave moments to 13 of 22 that have no magnetic order. Its competing phases and elements may have used any of our builds. Put on one zero, their energies agreed within 0.13 meV per atom in nine of ten, but about one magnetic run in fifty ended in another state."}, "notes": ["The moments are spins alone, and a site's is that within a sphere whose radius is about 0.4 of its atom's shortest bond.", "Plain r²SCAN's moments in the antiferromagnetic metals that we tested were about right where the measured ones are large, but 1 to 2 μB too high where those are about 2 μB or less. Plain r²SCAN also gives moments, small or large, to many metals that have no magnetic order."], "caution": "Some of these results are doubtful; see the notes after them.", "values": {"magnetic_order": "antiferromagnetic", "kind_of_order_is_decided_in_this_method": true, "net_moment_μB_per_formula_unit": 0.0, "site_moments_μB": {"V": [0.9, -0.9]}, "list_of_orders": [{"order": "the ground state's order (spins opposed in all of the V–V pairs at 3.35 Å and half at 3.54 Å)", "energy_meV_per_magnetic_atom": -8.3}, {"order": "spins opposed in all of the V–V pairs at 3.35 Å (0.7 μB on only half of the V)", "energy_meV_per_magnetic_atom": -4.3}, {"order": "no moments", "energy_meV_per_magnetic_atom": 0}]}, "structure": {"cell": {"a": 6.827, "c": 3.228}, "sites": [["Nb", "2a", 0, 0, 0], ["V", "4h", 0.1749, 0.6749, 0.5], ["Ga", "4g", 0.3736, 0.8736, 0]], "relaxed_in": "r²SCAN", "starting_structure": "a calculated one from the Alexandria database"}, "ground_state": {"method": "r²SCAN", "program": "dft", "energy_above_hull_meV_per_atom": 98}, "notes_on_the_results": {"notes": ["By their coarse meshes of k-points, the list's energies can be several meV off.", "Spins are parallel out to 3.23 Å, and opposed in all of the V–V pairs at 3.38 Å and in half at 3.56 Å. The spins form alternating (100) layers, 1.0 to 2.4 Å apart. Only some starts reach its moments, and DFT often gives such a metal moments that the real one lacks, so this one's may not be real.", "This is the lowest state found from 14 collinear starts. The list's distances and energies, per V, are from rougher runs with fewer k-points, on the structure relaxed from parallel spins. With the two compared states relaxed and with the full k-points, this state lies 12.0 meV per V below the state without moments.", "In its magnetic order, a distortion strains the crystal by up to 0.7% and shifts atoms by up to 0.06 Å, which is averaged out in the structure that is given."]}}